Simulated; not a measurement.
{"formula": "BaBe2N2", "space_group": "I4/mcm", "property": "lattice thermal conductivity", "of": {"temperature_K": 600}, "method": {"name": "the phonons' Boltzmann equation with three-phonon, four-phonon and isotope scattering, and wave-like tunnelling between branches, on forces from r²SCAN", "program": "The DFT code, phono3py 4.13 and FourPhonon 1.3, with our own scripts for the force constants", "known_error": "In our test of r²SCAN near 300 K on 44 crystals that are bonded in three dimensions, it lay typically 13% above single crystals' measured values and 50% above polycrystals', and one in ten was off by a factor of 2."}, "notes": ["The crystal is taken as perfectly ordered, and any mixing of its elements on one kind of site, as in a solid solution, would usually lower the conductivity, and greatly if their masses differ widely.", "The conductivity is a mean over directions, for the perfect lattice as it is at 0 K, whether or not that survives to this temperature.", "The force constants were fitted to the forces in 82 randomly displaced supercells, with Born charges found by perturbation theory with r²SCAN.", "The strongest bonds set the cubic forces' share, which says little of a loosely held atom.", "The carriers' medians are weighted by the heat that each mode carries, and that of the free path needn't be the product of the other two. These medians follow whichever modes still carry the heat, so more scattering can raise them.", "The carriers' speed along a direction is only its part that way, and the figures that name no direction are of the mean.", "Branches are counted from the lowest at each wavevector.", "The phonons' mesh has 810 wavevectors, and a listed mode's share of the heat is that of all its equivalent wavevectors together. The modes nearest Γ also stand for the longer waves that the mesh misses, so their shares, and those of the lowest frequencies, depend on the mesh. The four-phonon rates are sampled at random, so the lifetime and share of a mode that is scattered mostly that way can be far off.", "Tunnelling between branches is in the conductivity, and is left out of the shares of the heat and of the medians.", "The grains' walls are taken to scatter every phonon. The values by axis within one grain have the bulk crystal's tunnelling.", "Wavevectors q are in the reciprocal axes of the conventional cell.", "The remaining notes are on the crystal's structure and ground state.", "The gap in r²SCAN is typically 20 to 30% too narrow, by our tests."], "values": {"conductivity_W_per_m_K": 6.9, "conductivity_by_axis_W_per_m_K": {"a": 9.1, "b": 9.1, "c": 2.6}, "isotopically_pure_conductivity_W_per_m_K": 6.9, "conductivity_in_100_nm_grains_W_per_m_K": 6.2, "conductivity_by_axis_within_one_100_nm_grain_W_per_m_K": {"a": 8.2, "b": 8.2, "c": 2.1}, "frequency_below_which_heat_is_carried_in_100_nm_grains_cm-1": {"50%": 345, "90%": 552}, "percent_of_heat_by_the_lowest_three_branches_in_100_nm_grains": 21, "lattice_thermal_diffusivity_mm2_per_s": 2.6, "isochoric_heat_capacity_MJ_per_m3_K": 2.67, "heat_carriers": {"median_free_path_nm": 6.1, "median_speed_km_per_s": 5.0, "median_lifetime_ps": 1.1, "percent_of_heat_capacity_that_carries_half_the_heat": 5.8}, "heat_carriers_along_the_best_direction": {"median_speed_km_per_s": 4.1, "median_lifetime_ps": 1.0, "percent_of_heat_capacity_that_carries_half_the_heat": 3.4}, "heat_carriers_along_the_worst_direction": {"median_speed_km_per_s": 2.5, "median_lifetime_ps": 4.2, "percent_of_heat_capacity_that_carries_half_the_heat": 0.61}, "frequency_below_which_heat_is_carried_cm-1": {"50%": 313, "90%": 547}, "percent_of_heat_by_frequency_cm-1": {"0 to 100": 28, "100 to 200": 7, "200 to 300": 13, "300 to 400": 9, "400 to 500": 12, "500 to 600": 25, "600 to 700": 2, "over 700": 5}, "percent_of_heat_by_branch": {"1": 8, "2": 10, "3": 8, "4": 1, "5": 1, "6": 3, "7 to 30": 69}, "modes_that_carry_the_most_heat": [{"branch": 3, "at": "q = (1/9, 0, 0)", "equivalent_wavevectors": 4, "frequency_cm-1": 45, "speed_km_per_s": 6.3, "lifetime_ps": 20, "percent_of_heat": 3.1}, {"branch": 3, "at": "q = (1/9, 0, 1/5)", "equivalent_wavevectors": 8, "frequency_cm-1": 56, "speed_km_per_s": 5.0, "lifetime_ps": 8.1, "percent_of_heat": 1.6}, {"branch": 2, "at": "q = (1/9, 0, 0)", "equivalent_wavevectors": 4, "frequency_cm-1": 36, "speed_km_per_s": 5.0, "lifetime_ps": 13, "percent_of_heat": 1.2}, {"branch": 3, "at": "q = (0, 0, 1/5)", "equivalent_wavevectors": 2, "frequency_cm-1": 44, "speed_km_per_s": 5.5, "lifetime_ps": 16, "percent_of_heat": 1.2}, {"branch": 2, "at": "q = (1/9, 0, 1/5)", "equivalent_wavevectors": 8, "frequency_cm-1": 42, "speed_km_per_s": 4.2, "lifetime_ps": 8.3, "percent_of_heat": 1.2}, {"branch": 1, "at": "q = (1/9, 0, 1/5)", "equivalent_wavevectors": 8, "frequency_cm-1": 40, "speed_km_per_s": 3.4, "lifetime_ps": 12, "percent_of_heat": 1.1}, {"branch": 2, "at": "q = (1/9, 1/9, 0)", "equivalent_wavevectors": 4, "frequency_cm-1": 31, "speed_km_per_s": 3.2, "lifetime_ps": 28, "percent_of_heat": 1.1}, {"branch": 2, "at": "q = (2/9, 1/9, 1/5)", "equivalent_wavevectors": 16, "frequency_cm-1": 59, "speed_km_per_s": 3.4, "lifetime_ps": 7.2, "percent_of_heat": 1.0}], "heat_capacity_weighted_anharmonic_linewidth_percent_of_frequency": 3.8, "cubic_forces_at_classical_thermal_displacements_percent_of_harmonic": 20, "four_phonon_percent_of_heat_carrying_phonons_scattering": 16, "tunnelling_percent_of_conductivity": 7}, "structure": {"cell": {"a": 5.645, "c": 8.434}, "sites": [["Ba", "4a", 0, 0, 0.25], ["Be", "8h", 0.1283, 0.6283, 0], ["N", "8h", 0.3337, 0.8337, 0]], "relaxed_in": "r²SCAN", "starting_structure": "a calculated one from the Materials Project"}, "ground_state": {"method": "r²SCAN", "program": "dft", "energy_above_hull_meV_per_atom": 0, "magnetic_order": "none"}, "notes_on_the_results": {"notes": ["The conductivity would be 20% higher without four-phonon scattering, and 2% lower in the relaxation-time approximation.", "Our own correction for the longest sound waves, which phono3py's mesh samples poorly, gives 5% of the conductivity.", "Tunnelling isn't calculated again for the mean values without four-phonon scattering, with one isotope of each element and in grains, but is held at 0.47 W/(m K).", "By the fitted force constants, the lowest optical mode at Γ is 89 cm⁻¹, moving the atoms mostly perpendicular to c, with 83% of its kinetic energy on Ba and 13% on N; and the lowest mode of the waves that double the cell, at q = (1/2, 1/2, 0), is 75 cm⁻¹, moving the atoms mostly perpendicular to c, with 99% of its kinetic energy on Ba.", "A separate calculation of its harmonic spectrum, by frozen waves, found no imaginary mode at its own wavevectors."]}, "run_times": {"this_property": ["Drawing of randomly displaced supercells: 1 s on 4 vCPUs (AMD EPYC).", "r²SCAN single point, 42 runs: from 7 s to 16 s (both of those: 50 atoms, 9 k-points) on 16 vCPUs (AMD EPYC), summing to 6.8 min.", "r²SCAN single point, 44 runs: from 9 s (30 atoms, 12 k-points) to 23 s (50 atoms, 2×2×2 k-mesh) on 4 vCPUs (AMD EPYC), summing to 12 min.", "r²SCAN DFPT permittivity and Born charges with their ground state (10 atoms, 5×5×5 k-mesh, further k-points of its own for the field's response): 9 s on 16 vCPUs (AMD EPYC).", "phono3py and FourPhonon, phonon Boltzmann transport with three-phonon scattering and randomly sampled four-phonon processes, after a fit of force constants to given forces (10 atoms, 810 three-phonon q-points): 2.5 min on 16 vCPUs (Intel Xeon).", "Together these used 3.3 vCPU-hours."]}}